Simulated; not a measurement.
{"formula": "La2BiH3", "space_group": "C2/m", "property": "spin–orbit splittings at the band edges", "method": {"name": "r²SCAN with spin–orbit coupling", "program": "dft", "known_error": "In our tests on 11 semiconductors with no atom heavier than tellurium, r²SCAN's split-off energies were typically 5% under the measured ones (in Carrier and Wei, arXiv:cond-mat/0403409), while its gaps are usually too narrow, and its spin splittings have had only one test against measurement (Sakano et al., arXiv:1205.3005)."}, "notes": ["The bands, and so the gap, were made self-consistent with spin–orbit coupling, with no atom moved.", "The crystal has an inversion, which with time reversal keeps every level twofold, so no band's spins are split.", "Coordinates of k are in the reciprocal axes of the conventional cell.", "The remaining notes are on the crystal's structure and ground state.", "The ground state's two gaps alone don't show whether spin–orbit coupling has inverted the bands.", "Without spin–orbit coupling, the gap in r²SCAN of a compound of Pb, Bi or Po can be far wider than the real one, as it is in PbTe and Bi₂Te₃.", "With spin–orbit coupling a gap in r²SCAN is usually too narrow, unless the bands are inverted, so it needn't be nearer the real one than the gap without."], "caution": "Some of these results are doubtful; see the notes after them.", "structure": {"cell": {"a": 16.049, "b": 4.196, "c": 7.603, "beta": 114.85}, "sites": [["La", "4i", 0.0275, 0, 0.2656], ["La", "4i", 0.298, 0, 0.3173], ["Bi", "4i", 0.3666, 0, 0.9511], ["H", "4i", 0.0946, 0, 0.6198], ["H", "4i", 0.1921, 0, 0.4752], ["H", "4i", 0.4382, 0, 0.5873]], "relaxed_in": "r²SCAN", "starting_structure": "a calculated one from the Alexandria database"}, "values": {"r²SCAN_gap_without_the_coupling_eV": 0.78, "r²SCAN_gap_with_the_coupling_eV": 0.52, "valence_top_at": "near k = (0.01, 0.05, 0)", "conduction_bottom_at": "near k = (1, 0.24, 0)", "valence_spin_splitting_meV": 0, "valence_spin_splitting_coefficient_α_eV_Å": 0, "conduction_spin_splitting_meV": 0, "conduction_spin_splitting_coefficient_α_eV_Å": 0}, "ground_state": {"method": "r²SCAN", "program": "dft", "energy_above_hull_meV_per_atom": 11, "magnetic_order": "none"}, "notes_on_the_results": {"notes": ["In so narrow a gap the coupling may have inverted the bands, which this calculation doesn't check.", "Without the coupling, neither edge is a threefold level that lies clear of the other bands, so no split-off energy is given."]}, "run_times": {"this_property": ["r²SCAN+SOC single point with band energies (12 atoms, 64 k-points, with a search for the band edges over many further k-points): 18 s on 16 vCPUs (Intel Xeon)."]}}